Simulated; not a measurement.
{"formula": "ScFeRh2", "space_group": "Fm-3m", "property": "orbital make-up of the electronic states", "method": {"name": "r²SCAN, with Löwdin's projections of the states", "program": "our DFT code", "known_error": "In our tests on 61 crystals, our DFT code and VASP agreed within 0.05 eV on a centre and 1 point on a share nine times in ten, but another choice of orbitals often changes a share by 10 to 60% of itself, and typically moves a centre by 0.1 eV, or by 0.3 for an early metal's d and 0.7 for a metal's p."}, "notes": ["Our DFT code projects the states on free atoms' orbitals, made orthogonal by Löwdin's method, and our own script averages over energy, so counts and shares are approximate.", "A shell's centre is the mean energy of the middle 80% of its filled states, over all its element's atoms, and its marks are the means around their 10% and 90% points. Its count includes its share of the bonds, so a formally empty shell has one too.", "Energies are from the Fermi level, and states are counted down to −12 eV, or −17 for Sc 3d. A shell may have gaps between its marks, so its centre is a mean and needn't be a level. Weight in a distant band can pull a mark far out, and the centre too.", "Densities of states are of both spins, and are converged to about 5%, except beside narrow peaks and in dips. Those at the Fermi level are averaged over about 0.1 eV, so beside a steep edge they take in its tail.", "The rest of the states lies in shells that aren't named, such as most elements' outer s, or in no orbital, as between the atoms. Most metals' empty p shells aren't projected on, so their neighbours' counts and shares take in part of that weight.", "The d shell of Sc is wide enough to take in part of the neighbours' states, so its weight in the filled states and at the Fermi level can be too high.", "The remaining notes are on the crystal's structure and ground state.", "r²SCAN puts the magnetic metals Cr, Fe and Co too low in energy beside many of their compounds, so one that has been made can seem unstable, most of all where that element is among its competing phases.", "r²SCAN can give a metal moments that are too large, or that the real one lacks, and can choose the wrong order."], "values": {"filled_shells": {"Sc 3d": {"electrons_per_atom": 1.9, "centre_eV": -3.13, "lower_mark_eV": -5.3, "upper_mark_eV": -0.9}, "Fe 3d": {"electrons_per_atom": 6.3, "centre_eV": -4.34, "lower_mark_eV": -5.5, "upper_mark_eV": -1.8}, "Rh 4d": {"electrons_per_atom": 8.4, "centre_eV": -3.16, "lower_mark_eV": -5.0, "upper_mark_eV": -1.8}}, "states_at_the_fermi_level_per_eV_per_atom": 0.45, "mean_states_per_eV_per_atom_in_ranges_from_the_fermi_level": {"−1.5 to 0 eV": 0.36, "−0.3 to 0 eV": 0.28, "0 to 0.3 eV": 1.17, "0 to 1.5 eV": 1.12}, "shares_at_the_fermi_level_percent": {"Fe 3d": 40, "Rh 4d": 33, "Sc 3d": 14, "the rest": 13}, "states_at_the_fermi_level_per_eV_per_atom_of_its_element": {"Sc 3d": 0.25, "Fe 3d": 0.72, "Rh 4d": 0.29}}, "structure": {"cell": {"a": 6.194}, "sites": [["Sc", "4a", 0, 0, 0], ["Fe", "4b", 0.5, 0.5, 0.5], ["Rh", "8c", 0.25, 0.25, 0.25]], "relaxed_in": "r²SCAN", "starting_structure": "a calculated one from the Alexandria database"}, "ground_state": {"method": "r²SCAN", "program": "our DFT code", "energy_above_hull_meV_per_atom": 41, "magnetic_order": "ferromagnetic"}, "notes_on_the_results": {"notes": ["Within 1.5 eV of the Fermi level the density of states, per eV and atom and averaged over about 0.1 eV, is highest (1.97) at +0.40 eV. It stays above half of that from +0.12 to +0.88 eV. Within 1.5 eV of the Fermi level it is lowest (0.17) at −0.40 eV."]}, "run_times": {"this_property": ["Our DFT code, r²SCAN single point with density of states (4 atoms, 10×10×10 k-mesh, 18×18×18 k-mesh for the density of states, spin-polarised): 29 s on 4 vCPUs (AMD EPYC)."]}}